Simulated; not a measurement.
{"formula": "MnFe2O4", "space_group": "Fd-3m", "property": "the elastic constants, and the bulk, shear and Young's moduli", "method": {"name": "small strains, starting from the crystal as relaxed in BEEF-vdW", "program": "VASP 6.6.1", "run_in": "BEEF-vdW", "as_run": ["VASP strained the relaxed crystal, in BEEF-vdW."], "in_general": "The cell is strained slightly along each independent direction, its atoms are relaxed, and the elastic constants are read from the stresses, in the ground state's own method and magnetic order. The moduli are Hill's means for a dense polycrystal at 0 K. They say how a perfect crystal gives at first, and nothing of when it yields or breaks. Our DFT code, VASP or ABINIT gives the forces and stresses, and our own scripts fit the constants to them. Outside our DFT code they also relax the atoms, and they correct VASP's stress for its cutoff.", "caveats": ["The ground state's runs didn't search the filling of the open d or f shell, so a state of lower energy, perhaps with a gap, may have been missed.", "It is calculated as a normal spinel, with all the Mn on the tetrahedral sites. Real samples are partly inverted."]}, "notes": ["VASP strained the relaxed crystal, in BEEF-vdW."], "values": {"bulk_modulus_in_GPa": 143, "shear_modulus_in_GPa": 53, "Young's_modulus_in_GPa": 142}, "structure": {"origin_choice": 2, "cell": {"a": 8.531}, "sites": [["Mn", "8a", 0.125, 0.125, 0.125], ["Fe", "16d", 0.5, 0.5, 0.5], ["O", "32e", 0.2569, 0.2569, 0.2569]], "relaxed_in": "BEEF-vdW", "starting_structure": "a measured one from the Crystallography Open Database"}, "notes_on_the_results": {"notes": ["Elastic constants in GPa (atoms relaxed under strains of about 2%): C₁₁ = 190, C₁₂ = 119, C₄₄ = 69.5.", "A polycrystal, by Hill's mean: bulk modulus 143 GPa, shear modulus 53.0 GPa, Young's modulus 142 GPa, Poisson's ratio 0.33."]}, "run_times": {"this_calculation": ["The learned potential PET-OMat, finite-difference Hessian to precondition DFT's relaxation, 3 runs (14 atoms): 10 to 11 s each on 4 vCPUs (Intel Xeon), summing to 31 s.", "VASP, BEEF-vdW relaxation in a fixed cell for the elastic constants, 3 runs (14 atoms, 10×10×10 k-mesh, spin-polarised): from 11 min (3 steps) to 92 min (4 steps) on 16 vCPUs, summing to 3.1 h.", "Together these used 50 vCPU-hours."]}}